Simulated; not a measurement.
{"formula": "Ba2Pd2Sn", "space_group": "Fdd2", "property": "electric field gradients and quadrupole couplings", "method": {"name": "r²SCAN", "program": "our DFT code", "known_error": "In our tests on 74 crystals, 83 quadrupole couplings of various elements lay typically 10% from the measured ones, and within 25% four times in five, though small ones can be far off."}, "notes": ["The gradients are for atoms at rest. Vzz is the tensor's principal value of largest size. A coupling is the size of eQVzz/h, for the isotope's tabulated quadrupole moment Q (Stone, IAEA, INDC(NDS)-0833, 2021).", "Spin–orbit coupling is left out, which can move the gradients at and beside Sn. In our tests it moved some heavy elements' by next to nothing, and Bi's in Bi₂Se₃ by over half.", "The gradient at Pd is what is left of large parts that cancel. In our repeats of gradients over 0.3 × 10²¹ V/m² that passed our other checks, our DFT code's and VASP's sizes differed by over a quarter at 3 of 36 sites of Pd and 12 of 55 of Pt."], "caution": "Some of these results are doubtful; see the notes after them.", "structure": {"cell": {"a": 11.088, "b": 16.568, "c": 6.209}, "sites": [["Ba", "16b", 0.0807, 0.2013, 0], ["Pd", "16b", 0.0878, 0.1258, 0.4996], ["Sn", "8a", 0, 0, 0.2612]], "relaxed_in": "r²SCAN", "starting_structure": "a calculated one, made by putting other elements into a structure from the Materials Project or the Crystallography Open Database and relaxing it with the learned potential PET-OMat"}, "values": {"sites": {"Ba": {"Vzz_1e21_V_per_m2": -11.2, "asymmetry": 0.5, "Vzz_axis": "towards a neighbouring Sn", "isotope": "137Ba", "quadrupole_coupling_size_MHz": 63.7, "highest_NQR_line_MHz": 33.2}, "Pd": {"Vzz_1e21_V_per_m2": -12.8, "asymmetry": 0.62, "isotope": "105Pd", "quadrupole_coupling_size_MHz": 204, "highest_NQR_line_MHz": 57.4}, "Sn": {"Vzz_1e21_V_per_m2": -5.39, "asymmetry": 0.23}}}, "ground_state": {"method": "r²SCAN", "program": "our DFT code", "energy_above_hull_meV_per_atom": 0, "magnetic_order": "none"}, "notes_on_the_results": {"notes": ["At Pd and Sn, a coarser mesh of k-points may change the gradient by up to a quarter, or by 0.04 × 10²¹ V/m² where it is small.", "The remaining notes are on the crystal's structure and ground state.", "Learned potentials relaxed some other structures of this formula and put them higher, and DFT didn't calculate them, so one may still be lower.", "The ground state's bands, in r²SCAN, touch or overlap only slightly, and that functional can close a real gap."]}, "run_times": {"this_property": ["Our DFT code, r²SCAN single point with electric field gradients, 2 runs (10 atoms): 25 s (675 k-points) and 42 s (1,500 k-points) on 16 vCPUs (AMD EPYC)."]}}